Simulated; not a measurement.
{"formula": "CdTe", "space_group": "Pnma", "property": "effective masses", "method": {"name": "r²SCAN+rVV10 without spin–orbit coupling or phonons, as the bare bands' conductivity masses, averaged over each edge's carriers at 300 K", "program": "The DFT code and BoltzTraP2 26.3.1", "known_error": "In our tests against HSE06 with spin–orbit coupling, r²SCAN's mean masses were 8% off for the electrons of 12 semiconductors and 13% off for the holes of nine, which were mostly too light."}, "notes": ["A carrier's mass is the harmonic mean over directions.", "The distance to the next band is the least at one k-point, among the states within 0.1 eV of the edge.", "Spin–orbit coupling on its heavy atoms can change the masses markedly.", "Coordinates of k are in the reciprocal axes of the conventional cell.", "The remaining notes are on the crystal's structure and ground state.", "Without spin–orbit coupling, a narrow gap in r²SCAN+rVV10 of a compound of Sb, Te, Hg or Tl can be too wide as well as too narrow.", "With spin–orbit coupling a gap in r²SCAN+rVV10 is usually too narrow, so it needn't be nearer the real one than the gap without."], "structure": {"cell": {"a": 7.155, "b": 4.803, "c": 7.679}, "sites": [["Cd", "4c", 0.1194, 0.25, 0.1241], ["Te", "4c", 0.2306, 0.25, 0.4749]], "relaxed_in": "r²SCAN+rVV10", "starting_structure": "a calculated one from the Alexandria database"}, "values": {"electron_mass_mₑ": 0.22, "electron_masses_by_direction_mₑ": {"along b": 0.15, "along c": 0.16, "along a": 1.5}, "electron_density_of_states_mass_mₑ": 0.46, "effective_density_of_conduction_states_at_300_K_per_cm3": 7.8e+18, "conduction_bottom_at": "near k = (0.11, 0, 0)", "distance_to_the_next_conduction_band_eV": 0.46, "hole_mass_mₑ": 0.42, "hole_masses_by_direction_mₑ": {"along a": 0.19, "along b": 0.76, "along c": 1.9}, "hole_density_of_states_mass_mₑ": 0.61, "effective_density_of_valence_states_at_300_K_per_cm3": 1.2e+19, "valence_top_at": "Γ", "distance_to_the_next_valence_band_eV": 0.12}, "measured": ["Measured on CdTe (F-43m): electron mass 0.106 m_e.", "Measured on CdTe (zincblende, F-43m): electron mass 0.11 m_e (300 K).", "Measured on CdTe (F-43m): electron mass 0.092 m_e (bare mass, polaron effect removed, cyclotron resonance).", "Measured on CdTe (F-43m): electron mass 0.11 m_e (298 K).", "Measured on CdTe (F-43m): electron mass 0.096 m_e (298 K, density-of-states).", "Measured on CdTe (zincblende, F-43m): electron mass 0.1 m_e.", "Measured on CdTe (F-43m): electron mass 0.1 m_e (298 K).", "Measured on CdTe (F-43m): electron mass 0.11 m_e (density-of-states).", "Measured on CdTe (F-43m): hole mass 0.72 m_e.", "Measured on CdTe (zincblende, F-43m): hole mass 0.66 m_e.", "Measured on CdTe (zincblende, F-43m): hole mass 0.66 m_e (77 K).", "Measured on CdTe (F-43m): hole mass 0.63 m_e.", "Measured on CdTe (F-43m): hole mass 0.72 mₑ (of the heavy hole).", "Measured on CdTe (zincblende, F-43m): hole mass 0.63 m_e (300 K)."], "ground_state": {"method": "r²SCAN+rVV10", "program": "dft", "energy_above_hull_meV_per_atom": 79, "magnetic_order": "none"}, "notes_on_the_results": {"notes": ["The conduction band comes within 0.02 eV of its bottom at Γ too.", "The remaining notes are on the crystal's structure and ground state.", "The crystal lies 79 meV per atom above another structure of this formula, a measured one (COD 9008840) in space group F-43m."]}, "run_times": {"this_property": ["r²SCAN+rVV10 single point with band energies, 2 runs (8 atoms, 90 k-points): 7 s (bands at 1 k-point) and 11 s (bands at 48 k-points) on 4 vCPUs (AMD EPYC).", "r²SCAN+rVV10 single point with band energies, 5 runs (8 atoms, 90 k-points): from 9 s (bands at 250 k-points) to 32 s (bands at 320 k-points) on 16 vCPUs, summing to 79 s.", "BoltzTraP2, band interpolation and Boltzmann transport (8 atoms, 5 bands, 603 irreducible k-points): 18 s on 4 vCPUs (AMD EPYC).", "Together these used 23 vCPU-minutes."]}}